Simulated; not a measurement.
{"series": "Si between two crystals of Rh(111)", "what_changes": "its amount", "about": "These values are gathered from the members' own records, and the series may have further members that aren't given here. A pair of members is compared in the methods that have both. The methods disagree on it if two put it in opposite orders, each by more than any stated margin, and it's otherwise too close to tell if one is within that margin. Signs are counted likewise. A percentage is null where the mean size is within the margin. Agreement between methods doesn't show that they're right.", "quantities": [{"quantity": "the specific resistance at 300 K, in fΩ m²", "methods_and_checks": ["Landauer transmission at zero bias between perfect leads, by plane-wave DFT, with every method on one structure. The value is 1/G − (1/G₁ + 1/G₂)/2, where G₁ and G₂ are the ballistic conductances of the two leads alone. A join with foreign atoms is in the lowest form that was found with the conductors' faces free to rearrange, and not as a process would leave it. Leads of one conductor are aligned or twinned, so their clean join has no ordinary grain boundary and little or no resistance, whereas two conductors' has its own. Its values can differ twofold between nearly tied forms, or between repeats. This method missed its lab check. On sharp joins of 27 pairs of elemental metals, the main method differed from the resistances measured in cold, mostly sputtered multilayers by a factor of 1.8 on average, with 16 too high, and several off by over threefold. A magnet counted by a quarter of the sum of its two spins' resistances. Without the 4 pairs that mix most in those samples the mean factor was 1.6. Where two pairs' measurements differ by over 75%, it ordered them rightly 83% of the time. Through a layer of h-BN it was many orders of magnitude under the one measurement, whose transferred sheet may not have been in clean contact. We found no usable measurement for a conducting liner, a residue or a compound's join."], "members": [{"member": "about 3 Si atoms per nm²", "note": "It has 3.6 per nm². From the bottom up, the repeat's layers of atoms around the Si are 9 Rh / 7 Rh + 2 Si / 9 Rh, with 2.2 and 2.2 Å between their mean heights. The plane there that the fewest bonds between the leads' atoms cross has 77% as many as in the lower crystal, counting a bond as fading from 2.77 to 3.09 Å. Other forms, in r²SCAN: 0.314 (0.07 J/m² higher) and 0.317 (0.07 J/m² higher).", "r²SCAN": 0.239, "PBEsol": 0.238, "LAK": 0.239}, {"member": "about 7.5 Si atoms per nm²", "note": "It has 7.1 per nm². From the bottom up, the repeat's layers of atoms around the Si are 9 Rh / 5 Rh + 4 Si / 9 Rh, with 2.1 and 2.1 Å between their mean heights. The plane there that the fewest bonds between the leads' atoms cross has 56% as many as in the lower crystal, counting a bond as fading from 2.77 to 3.09 Å. Other forms, in r²SCAN: 0.591 (0.03 J/m² higher) and 0.591 (0.03 J/m² higher).", "r²SCAN": 0.495, "PBEsol": 0.492, "LAK": 0.496}, {"member": "about 12 Si atoms per nm²", "note": "It has 12.4 per nm². From the bottom up, the repeat's layers of atoms around the Si are 9 Rh / 9 Rh / 6 Rh + 4 Si (over 0.8 Å) / 1 Rh / 6 Rh + 3 Si / 9 Rh / 9 Rh, with 2.2, 2.2, 1.5, 0.9, 2.1 and 2.2 Å between their mean heights. The plane there that the fewest bonds between the leads' atoms cross has 42% as many as in the lower crystal, counting a bond as fading from 2.77 to 3.09 Å. Other forms, in r²SCAN: 0.552 (0.04 J/m² higher) and 0.602 (0.05 J/m² higher).", "r²SCAN": 0.706, "PBEsol": 0.702, "LAK": 0.708}], "agreement": {"margin": 0.02, "all methods": {"on_each_member's_sign": {"agree": 3, "disagree": 0}, "on_each_pair's_order": {"agree": 3, "disagree": 0}}, "PBEsol against r²SCAN": {"on_each_member's_sign": {"agree": 3, "disagree": 0}, "on_each_pair's_order": {"agree": 3, "disagree": 0}, "mean_difference": -0.00267, "mean_absolute_difference_as_percent_of_the_mean_size": 0.6, "mean_absolute_difference_in_changes_between_members_as_percent_of_their_mean_size": 0.6}, "LAK against r²SCAN": {"on_each_member's_sign": {"agree": 3, "disagree": 0}, "on_each_pair's_order": {"agree": 3, "disagree": 0}, "mean_difference": 0.001, "mean_absolute_difference_as_percent_of_the_mean_size": 0.2, "mean_absolute_difference_in_changes_between_members_as_percent_of_their_mean_size": 0.4}}}, {"quantity": "the least work of separation that was found, with the foreign atoms free to take either face, in J/m²", "methods_and_checks": ["Plane-wave DFT, at 0 K, with the other methods as single points. A join with foreign atoms is in the lowest form that was found with the conductors' faces free to rearrange, and not as a process would leave it. Leads of one conductor are aligned or twinned, so their clean join has no ordinary grain boundary and little or no resistance, whereas two conductors' has its own. Its values can differ twofold between nearly tied forms, or between repeats. The work of separation is the least that was found for a cut at the join, with the foreign atoms free to take any place on either face, so a fast crack may need more. The leads' atoms only relax after each such move, though that can rebuild a face. None comes from or goes to the bulk on parting, so the faces keep any vacancies of the join. Works of adhesion missed our lab check, on 12 similar pairs, nearly all with Cu. Clean cells at 0 K differed from the measurements, most of which were made hot, by 99% of their size on average (10 too high)."], "members": [{"member": "about 3 Si atoms per nm²", "note": "It has 3.6 per nm². From the bottom up, the repeat's layers of atoms around the Si are 9 Rh / 7 Rh + 2 Si / 9 Rh, with 2.2 and 2.2 Å between their mean heights. The plane there that the fewest bonds between the leads' atoms cross has 77% as many as in the lower crystal, counting a bond as fading from 2.77 to 3.09 Å.", "r²SCAN": 4.18, "PBEsol": 4.55, "RPBE": 3.36}, {"member": "about 7.5 Si atoms per nm²", "note": "It has 7.1 per nm². From the bottom up, the repeat's layers of atoms around the Si are 9 Rh / 5 Rh + 4 Si / 9 Rh, with 2.1 and 2.1 Å between their mean heights. The plane there that the fewest bonds between the leads' atoms cross has 56% as many as in the lower crystal, counting a bond as fading from 2.77 to 3.09 Å. On parting, 3 Rh of the leads moved by over 1 Å (up to 2.7), and the work includes whatever that rebuilding gains.", "r²SCAN": 3.95, "PBEsol": 4.34, "RPBE": 3.19}, {"member": "about 12 Si atoms per nm²", "note": "It has 12.4 per nm². From the bottom up, the repeat's layers of atoms around the Si are 9 Rh / 9 Rh / 6 Rh + 4 Si (over 0.8 Å) / 1 Rh / 6 Rh + 3 Si / 9 Rh / 9 Rh, with 2.2, 2.2, 1.5, 0.9, 2.1 and 2.2 Å between their mean heights. The plane there that the fewest bonds between the leads' atoms cross has 42% as many as in the lower crystal, counting a bond as fading from 2.77 to 3.09 Å.", "r²SCAN": 3.6, "PBEsol": 3.92, "RPBE": 2.88}], "agreement": {"margin": 0.05, "all methods": {"on_each_member's_sign": {"agree": 3, "disagree": 0}, "on_each_pair's_order": {"agree": 3, "disagree": 0}}, "PBEsol against r²SCAN": {"on_each_member's_sign": {"agree": 3, "disagree": 0}, "on_each_pair's_order": {"agree": 3, "disagree": 0}, "mean_difference": 0.36, "mean_absolute_difference_as_percent_of_the_mean_size": 9.2, "mean_absolute_difference_in_changes_between_members_as_percent_of_their_mean_size": 12.1}, "RPBE against r²SCAN": {"on_each_member's_sign": {"agree": 3, "disagree": 0}, "on_each_pair's_order": {"agree": 3, "disagree": 0}, "mean_difference": -0.767, "mean_absolute_difference_as_percent_of_the_mean_size": 19.6, "mean_absolute_difference_in_changes_between_members_as_percent_of_their_mean_size": 17.2}}}]}